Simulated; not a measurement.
{"formula": "MgBeTe2", "space_group": "P-4m2", "property": "relaxed structure and formation energy", "method": {"name": "r²SCAN+rVV10", "program": "our DFT code", "known_error": "On compounds with a large volume per atom in our tests, it missed measured formation enthalpies by 0.06 eV per atom and volumes by 1.7% on average. Its competing phases and elements may have used any of our builds. Put on one zero, their energies agreed within 0.13 meV per atom in nine of ten, but about one magnetic run in fifty ended in another state."}, "notes": ["A learned potential took the relaxation's first steps, and DFT finished it. No distortion of lower symmetry was looked for, except any that an order of spins or orbitals brings, so the crystal may be unstable against one.", "The values with spin–orbit coupling rest on a further run, with no atom moved. All the others leave it out. In our tests on six compounds, our DFT code and VASP differed by 0.01 eV per atom on average in the coupling's effect on the formation energy.", "The hull is built from a list of measured and predicted phases of these elements, in the same method. Most of those were relaxed by a learned potential and then loosely by DFT, which in a few left the potential's cell as it was.", "The formation energy is relative to hcp Mg, hcp Be and trigonal Te.", "Our list of phases has no other structure of this formula, so none was compared.", "The gap in r²SCAN+rVV10 is typically 20 to 30% too narrow, by our tests.", "With spin–orbit coupling a gap in r²SCAN+rVV10 is usually too narrow, so it needn't be nearer the real one than the gap without."], "structure": {"cell": {"a": 4.203, "c": 6.247}, "sites": [["Mg", "1a", 0, 0, 0], ["Be", "1c", 0.5, 0.5, 0.5], ["Te", "2g", 0, 0.5, 0.2847]], "relaxed_in": "r²SCAN+rVV10", "before_relaxation": {"source": "a calculated one from the Alexandria database", "space_group": "P-4m2", "cell": {"a": 4.237, "c": 6.296}, "sites": [["Mg", "1a", 0, 0, 0], ["Be", "1c", 0.5, 0.5, 0.5], ["Te", "2g", 0, 0.5, 0.2863]]}}, "values": {"formation_energy_eV_per_atom": -0.676, "energy_above_hull_meV_per_atom": 69, "cohesive_energy_eV_per_atom": 3.35, "band_gap_eV": 2.56, "gap_is_direct": true, "least_direct_gap_eV": 2.56, "density_g_per_cm3": 4.34, "volume_Å3_per_atom": 27.59, "magnetic_order": "none", "formation_energy_with_spin_orbit_eV_per_atom": -0.666, "band_gap_with_spin_orbit_eV": 2.29, "least_direct_gap_with_spin_orbit_eV": 2.29, "dimensions_of_bonding": 3, "is_polar": false, "nearest_neighbours_Å": {"Be–Te": 2.5, "Mg–Te": 2.75}, "neighbours": {"Mg": "4 Te at 2.75 Å [MgTe₄ tetrahedron, angles 100 to 115°]", "Be": "4 Te at 2.50 Å [BeTe₄ tetrahedron, angles 107 to 115°]", "Te": "2 Be at 2.50 Å (115° apart) and 2 Mg at 2.75 Å"}, "lowest_mixture_of_other_formulas": [{"formula": "BeTe", "space_group": "F-43m", "share_of_atoms": 0.5, "formation_energy_eV_per_atom": -0.461, "structure_is_from": "the Materials Project"}, {"formula": "MgTe", "space_group": "P6_3mc", "share_of_atoms": 0.5, "formation_energy_eV_per_atom": -1.029, "structure_is_from": "the Materials Project"}], "energy_above_that_mixture_meV_per_atom": 69}, "notes_on_the_results": {"notes": ["Through its 4 Te, Mg shares corners with 4 Mg (Mg–Te–Mg 100°) and 8 Be. Through its 4 Te, Be shares corners with 8 Mg and 4 Be (Be–Te–Be 115°).", "No moments survive from a start with parallel spins.", "The band gap is direct, at Γ."]}, "run_times": {"relaxation_and_ground_state": ["The learned potential PET-MAD, first guess at the structure, which DFT may not use (4 atoms): 16 s on 4 vCPUs (AMD EPYC).", "Our DFT code, r²SCAN+rVV10 single point, 3 runs (4 atoms): from 6 s (64 k-points) to 10 s (96 k-points, spin-polarised) on 4 vCPUs (AMD EPYC), summing to 24 s.", "Our DFT code, r²SCAN+rVV10 relaxation (4 atoms, 96 k-points, 5 steps): 9 s on 4 vCPUs (AMD EPYC).", "Our DFT code, r²SCAN+rVV10 single point with band energies, 2 runs (4 atoms, 96 k-points): 7 s (bands at 23 k-points) and 8 s (bands at 78 k-points) on 4 vCPUs (AMD EPYC).", "Our DFT code, r²SCAN+rVV10+SOC single point with band energies (4 atoms, 64 k-points, bands at 10 k-points): 19 s on 4 vCPUs (AMD EPYC).", "Our DFT code, r²SCAN+rVV10+SOC single point with band energies (4 atoms, 64 k-points, with a search for the band edges over many further k-points): 6 s on 16 vCPUs (AMD EPYC).", "Together these used 7.1 vCPU-minutes."]}}